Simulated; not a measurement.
{"formula": "Cu8Au3", "space_group": "C2/m", "property": "orbital make-up of the electronic states", "method": {"name": "r²SCAN, with Löwdin's projections of the states", "program": "our DFT code", "known_error": "In our tests on 61 crystals, our DFT code and VASP agreed within 0.05 eV on a centre and 1 point on a share nine times in ten, but another choice of orbitals often changes a share by 10 to 60% of itself, and typically moves a centre by 0.1 eV, or by 0.3 for an early metal's d and 0.7 for a metal's p."}, "notes": ["Our DFT code projects the states on free atoms' orbitals, made orthogonal by Löwdin's method, and our own script averages over energy, so counts and shares are approximate.", "A shell's centre is the mean energy of the middle 80% of its filled states, over all its element's atoms, and its marks are the means around their 10% and 90% points. Its count includes its share of the bonds, so a formally empty shell has one too.", "Energies are from the Fermi level, and states are counted down to −12 eV. A shell may have gaps between its marks, so its centre is a mean and needn't be a level. Weight in a distant band can pull a mark far out, and the centre too.", "Densities of states are of both spins, and are converged to about 5%, except beside narrow peaks and in dips. Those at the Fermi level are averaged over about 0.1 eV, so beside a steep edge they take in its tail.", "These states are calculated without spin–orbit coupling, which would split Au 5d."], "caution": "Some of these results are doubtful; see the notes after them.", "structure": {"cell": {"a": 8.386, "b": 3.724, "c": 9.632, "beta": 105.18}, "sites": [["Cu", "4i", 0.1794, 0, 0.2714], ["Cu", "4i", 0.273, 0, 0.9104], ["Cu", "4i", 0.3608, 0, 0.5459], ["Cu", "4i", 0.4545, 0, 0.1798], ["Au", "2a", 0, 0, 0], ["Au", "4i", 0.0952, 0, 0.643]], "relaxed_in": "r²SCAN", "starting_structure": "a calculated one from the Alexandria database"}, "values": {"filled_shells": {"Cu 3d": {"electrons_per_atom": 9.8, "centre_eV": -2.71, "lower_mark_eV": -4.4, "upper_mark_eV": -1.7}, "Au 5d": {"electrons_per_atom": 9.7, "centre_eV": -5.14, "lower_mark_eV": -6.4, "upper_mark_eV": -2.3}}, "states_at_the_fermi_level_per_eV_per_atom": 0.28, "mean_states_per_eV_per_atom_in_ranges_from_the_fermi_level": {"−1.5 to 0 eV": 0.32, "−0.3 to 0 eV": 0.29, "0 to 0.3 eV": 0.28, "0 to 1.5 eV": 0.26}, "shares_at_the_fermi_level_percent": {"Cu 3d": 26, "Au 5d": 8, "the rest": 66}, "states_at_the_fermi_level_per_eV_per_atom_of_its_element": {"Cu 3d": 0.1, "Au 5d": 0.078}}, "ground_state": {"method": "r²SCAN", "program": "our DFT code", "energy_above_hull_meV_per_atom": 8, "magnetic_order": "none"}, "notes_on_the_results": {"notes": ["Within 1.5 eV of the Fermi level the density of states, per eV and atom and averaged over about 0.1 eV, is highest (0.73) at the lower end of that range. Within 1.5 eV of the Fermi level it is lowest (0.25) at +0.60 eV.", "The rest of the states lies in shells that aren't named, such as most elements' outer s, or in no orbital, as between the atoms. At the Fermi level it is so large that the named shells are a poor description. Most metals' empty p shells aren't projected on, so their neighbours' counts and shares take in part of that weight."]}, "run_times": {"this_property": ["Our DFT code, r²SCAN single point with density of states (11 atoms, 11×11×11 k-mesh, 19×19×19 k-mesh for the density of states): 2.6 min on 16 vCPUs (AMD EPYC)."]}}